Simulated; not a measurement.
{"material": "amorphous SiO₂/largely crystalline HfO₂ with an oxide layer of 75% Ac and 25% Y", "family": "dipole layers between amorphous silica and largely crystalline hafnia", "design": {"dopant": "Y", "codopant": "Ac", "share": 75}, "added_cations_1e14_per_cm2": {"Ac": 5.44, "Y": 1.81}, "method": "Learned potentials made this structure. NEP89 quenched the two films, and PET-MAD relaxed them, and then, with every mass set to 25 u, melted the middle of the stack at 5000 K, held it at 3200 K for 4.5 ps, cooled it to 1400 K in 9 ps and then to 100 K, and relaxed it. r²SCAN at 500 eV (PAW, Γ point, dipole correction) then relaxed it for up to 12 steps, towards 0.12 eV/Å. Atoms tagged 0 stayed where the potentials put them, and those tagged 2 moved as one body. The undoped stacks' and crystalline oxides' values were calculated beforehand in the DFT code, with the same PAW files. A threshold shift is the vacuum step of a blank, which is the same stack with a layer of HfO₂, less this stack's.", "check_against_measurements": "This method missed its check: for six elements, differences between mean shifts were 0.32 V off, where 0.25 was allowed and predicting no change gives 0.44. That supports a large change's direction, and not its size. The other quantities are unchecked. No measured shift was compared for Ac. Measured with Y alone, in other stacks: −0.14 V for 0.1 nm of its oxide, and −0.22 V for 0.7 nm (Zheng et al., IEEE Transactions on Electron Devices, 2022).", "limits": "There is no silicon channel, gate metal or fixed charge, and the layer was put at the interface by hand. The potentials have no explicit long-range electrostatics. PET-MAD's energies favour large dipoles more than r²SCAN's do, so it probably exaggerates differences between layers. The slab's free faces can set its gap. The melt's height is fixed by an assumed volume for each oxide, which the added thickness mostly repeats.", "note": "This is one small glass. Its step scatters from glass to glass by 0.6 to 1.2 V, depending on the layer, so only the mean of many is a prediction. A state's shares are as the DFT code divides it among the atoms, and another division would give other shares.", "zero_of_the_shifts": "The blank only adds HfO₂ to HfO₂, which should shift nothing, yet its vacuum step lies 0.26 ± 0.05 V from that of the stack with no layer, for an unknown cause. So the zero of these shifts is unsure by about that much, and those from the blank were mostly more negative than the measured ones.", "threshold_shift_of_all_cells_V": {"mean": -0.555, "standard_error": 0.07, "cells": 128, "mean_from_the_stack_with_no_layer": -0.291}, "r2SCAN": {"vacuum_step_hafnia_less_silica_eV": -0.169, "slab_gap_eV": 3.983, "highest_filled_state_shares": {"O": 0.94, "Si": 0.0, "Hf": 0.04, "Ac": 0.03, "Y": 0.0}, "lowest_empty_state_shares": {"O": 0.49, "Si": 0.0, "Hf": 0.5, "Ac": 0.01, "Y": 0.0}, "threshold_shift_V": -1.402, "largest_force_left_eV_per_angstrom": 0.416, "dopants": {"Ac": {"effective_coordination_number": 5.82, "oxygen_bond_angstrom": 2.544, "share_of_its_oxygens_on_Si": 0.32, "share_of_its_oxygens_on_Hf": 0.71}, "Y": {"effective_coordination_number": 4.95, "oxygen_bond_angstrom": 2.274, "share_of_its_oxygens_on_Si": 0.55, "share_of_its_oxygens_on_Hf": 0.45}}, "Si_O_Si_bridges": 44, "oxygens_on_one_Si": 9, "O_O_bonds": 0}, "structure_from_the_learned_potentials": {"cell_angstrom": [10.5, 10.5, 30.0], "elements": "O Si Si O O Si Si O O Si O O O O O O Si Si O O O O O Si O O O O O Si O O Si Si Si O O O O O Si O Si O O Si O Si O O O O O O Si Si Si O Si O Si O O O O O Si Si Si O O O O O O O Hf O O Hf Hf O Hf O Hf O O Hf O O O Hf O O Hf O Hf O O Hf O O O O Hf O O O Hf Hf O O O Hf O Hf O Hf O O O Hf O Hf O Hf O O O Hf O O Hf O O Hf O Hf O O O Hf O O O Ac Ac O O Y O O O Ac O Y Ac O O O O Ac Ac O", "tags": "01110110100100100000110011110000010110001101001101000110001101001101100012212112121121211212222111121122221221122221211121122112121112212211212211111111111111111111", "positions_angstrom": [[3.617, 1.126, 7.55], [1.328, 1.255, 10.8], [8.627, 2.567, 13.856], [7.652, 3.018, 15.089], [2.63, 7.328, 5.723], [6.947, 6.199, 12.051], [4.727, 1.177, 13.465], [6.095, 4.151, 5.96], [5.575, 6.758, 11.25], [1.507, 3.139, 6.346], [9.418, 0.23, 6.177], [1.914, 8.359, 10.097], [2.141, 4.634, 6.107], [0.182, 6.115, 6.169], [10.481, 1.241, 9.977], [10.441, 2.784, 6.013], [6.279, 2.517, 6.15], [1.749, 6.162, 6.499], [7.219, 9.412, 7.028], [8.988, 1.961, 8.1], [3.127, 1.397, 13.359], [0.935, 2.354, 11.973], [2.459, 2.173, 5.449], [8.832, 9.543, 7.129], [6.651, 5.412, 15.98], [2.641, 9.147, 13.198], [0.063, 6.777, 11.26], [4.182, 8.87, 11.03], [9.32, 8.074, 6.733], [2.61, 7.685, 8.818], [4.846, 8.746, 6.49], [6.202, 2.205, 7.749], [6.778, 5.261, 6.95], [1.144, 6.463, 12.45], [9.443, 6.507, 7.105], [7.75, 2.209, 12.499], [6.061, 2.875, 10.372], [1.699, 2.822, 7.94], [9.465, 6.393, 8.736], [7.808, 2.2, 5.698], [0.151, 3.799, 12.047], [6.436, 4.783, 12.526], [3.26, 8.761, 6.266], [10.013, 4.36, 10.642], [5.09, 1.649, 5.433], [9.194, 1.832, 6.475], [2.692, 1.755, 10.067], [2.572, 8.823, 11.561], [9.324, 9.931, 8.628], [8.085, 6.18, 10.908], [3.969, 6.852, 9.132], [2.619, 8.9, 7.744], [6.53, 4.688, 8.45], [2.616, 7.036, 12.067], [6.81, 1.7, 11.316], [3.077, 2.262, 8.577], [6.088, 8.315, 7.396], [6.265, 6.781, 6.906], [9.55, 5.926, 10.299], [3.593, 7.699, 16.064], [3.602, 1.123, 5.919], [5.534, 0.934, 11.996], [8.343, 5.433, 6.606], [1.749, 6.509, 8.106], [7.26, 7.218, 13.273], [0.581, 6.94, 13.873], [5.746, 3.326, 8.827], [9.085, 0.884, 9.288], [4.965, 7.742, 10.12], [5.972, 8.356, 9.028], [3.092, 10.142, 5.416], [4.138, 3.494, 8.677], [9.736, 5.708, 16.035], [0.494, 7.913, 22.56], [0.542, 9.664, 24.515], [0.074, 2.137, 19.819], [1.908, 9.663, 23.04], [9.138, 8.919, 15.834], [4.904, 2.719, 19.873], [7.157, 2.656, 23.059], [8.712, 6.636, 19.809], [5.746, 0.911, 22.57], [3.822, 3.515, 18.294], [4.155, 0.152, 19.884], [9.749, 4.407, 24.151], [3.737, 7.902, 19.425], [8.601, 9.66, 24.581], [6.206, 4.274, 20.351], [9.364, 3.107, 17.281], [8.268, 4.406, 22.772], [4.884, 2.494, 16.735], [7.157, 6.157, 23.058], [3.344, 9.661, 24.575], [8.603, 6.16, 24.58], [1.908, 2.662, 23.038], [2.195, 9.557, 20.986], [4.367, 8.918, 20.918], [2.205, 2.807, 20.949], [5.809, 9.302, 17.03], [7.16, 9.658, 23.054], [9.933, 8.173, 19.864], [9.395, 0.435, 17.774], [5.787, 2.656, 24.531], [5.742, 4.406, 22.572], [1.907, 6.163, 23.04], [3.023, 7.913, 22.756], [1.991, 4.504, 18.498], [8.272, 7.908, 22.767], [9.747, 7.909, 24.15], [8.812, 2.206, 18.886], [9.755, 5.007, 19.671], [5.743, 7.902, 22.572], [8.602, 2.656, 24.584], [9.749, 0.91, 24.149], [5.788, 6.154, 24.531], [0.12, 9.511, 17.163], [0.492, 4.411, 22.559], [1.82, 1.043, 19.998], [6.319, 9.56, 20.822], [3.992, 4.873, 16.716], [0.544, 2.662, 24.516], [8.289, 4.749, 17.008], [2.681, 1.804, 18.372], [4.49, 4.41, 24.153], [5.787, 9.658, 24.522], [1.391, 8.021, 19.785], [7.91, 6.602, 18.048], [3.026, 0.91, 22.754], [9.597, 1.311, 14.198], [4.49, 7.909, 24.153], [7.293, 2.542, 20.924], [1.683, 6.217, 20.792], [5.986, 1.022, 20.291], [3.022, 4.415, 22.757], [0.543, 6.16, 24.517], [5.336, 3.999, 15.399], [0.496, 0.916, 22.559], [4.492, 0.909, 24.151], [7.108, 6.1, 20.892], [7.405, 3.959, 18.735], [8.274, 0.909, 22.764], [1.04, 4.347, 20.253], [3.345, 2.661, 24.567], [3.345, 6.163, 24.572], [5.15, 0.022, 14.519], [4.556, 7.923, 14.008], [4.193, 4.273, 12.126], [7.056, 1.083, 18.629], [9.596, 3.807, 13.264], [9.022, 7.154, 14.664], [7.785, 0.898, 10.274], [1.433, 10.225, 15.856], [1.04, 7.641, 17.768], [7.419, 0.344, 16.276], [4.813, 5.139, 19.246], [1.263, 0.426, 13.812], [5.362, 6.964, 17.72], [1.386, 4.817, 12.446], [4.195, 5.301, 14.15], [1.467, 9.959, 18.671], [5.167, 2.724, 13.803], [1.781, 5.944, 16.323], [3.657, 10.402, 17.134], [1.578, 10.336, 11.504]]}, "structure_after_r2SCAN": {"cell_angstrom": [10.5, 10.5, 30.0], "elements": "O Si Si O O Si Si O O Si O O O O O O Si Si O O O O O Si O O O O O Si O O Si Si Si O O O O O Si O Si O O Si O Si O O O O O O Si Si Si O Si O Si O O O O O Si Si Si O O O O O O O Hf O O Hf Hf O Hf O Hf O O Hf O O O Hf O O Hf O Hf O O Hf O O O O Hf O O O Hf Hf O O O Hf O Hf O Hf O O O Hf O Hf O Hf O O O Hf O O Hf O O Hf O Hf O O O Hf O O O Ac Ac O O Y O O O Ac O Y Ac O O O O Ac Ac O", "tags": "01110110100100100000110011110000010110001101001101000110001101001101100012212112121121211212222111121122221221122221211121122112121112212211212211111111111111111111", "positions_angstrom": [[3.617, 1.126, 7.55], [1.385, 1.185, 10.814], [8.884, 2.624, 13.598], [8.072, 3.163, 14.896], [2.63, 7.328, 5.723], [7.141, 6.213, 12.107], [4.778, 1.389, 13.381], [6.095, 4.151, 5.96], [5.738, 6.674, 11.2], [1.507, 3.139, 6.346], [9.418, 0.23, 6.177], [2.043, 8.456, 10.093], [2.141, 4.634, 6.107], [0.182, 6.115, 6.169], [10.496, 1.178, 10.034], [10.441, 2.784, 6.013], [6.279, 2.517, 6.15], [1.749, 6.162, 6.499], [7.219, 9.412, 7.028], [8.988, 1.961, 8.1], [3.205, 1.61, 13.141], [1.128, 2.447, 11.832], [2.459, 2.173, 5.449], [8.832, 9.543, 7.129], [7.472, 5.637, 15.545], [3.003, 9.24, 13.195], [0.113, 6.799, 11.095], [4.335, 8.827, 11.046], [9.32, 8.074, 6.733], [2.61, 7.685, 8.818], [4.846, 8.746, 6.49], [6.202, 2.205, 7.749], [6.778, 5.261, 6.95], [1.118, 6.594, 12.362], [9.443, 6.507, 7.105], [7.854, 2.268, 12.388], [6.086, 2.914, 10.369], [1.699, 2.822, 7.94], [9.465, 6.393, 8.736], [7.808, 2.2, 5.698], [0.362, 3.864, 11.866], [6.549, 4.942, 12.876], [3.26, 8.761, 6.266], [10.269, 4.338, 10.42], [5.09, 1.649, 5.433], [9.194, 1.832, 6.475], [2.728, 1.602, 9.993], [2.73, 8.822, 11.611], [9.324, 9.931, 8.628], [8.166, 5.848, 10.914], [3.969, 6.852, 9.132], [2.619, 8.9, 7.744], [6.53, 4.688, 8.45], [2.606, 7.131, 12.024], [6.85, 1.727, 11.273], [3.077, 2.262, 8.577], [6.088, 8.315, 7.396], [6.265, 6.781, 6.906], [9.624, 5.855, 10.247], [4.269, 7.983, 15.983], [3.602, 1.123, 5.919], [5.644, 0.922, 12.003], [8.343, 5.433, 6.606], [1.749, 6.509, 8.106], [7.606, 7.4, 13.094], [0.488, 7.208, 13.669], [5.746, 3.326, 8.827], [9.113, 0.88, 9.298], [5.026, 7.68, 10.129], [5.972, 8.356, 9.028], [3.092, 10.142, 5.416], [4.138, 3.494, 8.677], [10.461, 5.573, 15.728], [1.748, 8.112, 22.233], [1.796, 9.863, 24.188], [1.117, 2.399, 19.508], [3.162, 9.861, 22.713], [10.13, 9.221, 15.64], [5.967, 2.942, 19.646], [8.411, 2.854, 22.732], [9.71, 6.736, 19.193], [7.0, 1.109, 22.243], [4.849, 3.687, 18.046], [5.184, 0.363, 19.637], [11.003, 4.605, 23.824], [4.87, 8.192, 19.051], [9.855, 9.859, 24.253], [7.29, 4.492, 20.042], [9.954, 2.821, 16.813], [9.522, 4.604, 22.445], [5.807, 2.824, 16.477], [8.411, 6.355, 22.731], [4.598, 9.859, 24.248], [9.857, 6.359, 24.253], [3.162, 2.86, 22.71], [3.308, 9.716, 20.718], [5.474, 9.099, 20.582], [3.316, 2.993, 20.639], [6.925, 9.078, 15.864], [8.414, 9.856, 22.727], [10.776, 8.293, 19.754], [10.275, 0.435, 17.896], [7.041, 2.855, 24.204], [6.996, 4.604, 22.245], [3.161, 6.361, 22.713], [4.277, 8.112, 22.429], [3.001, 4.628, 18.221], [9.526, 8.106, 22.44], [11.001, 8.107, 23.823], [9.771, 2.312, 18.682], [10.868, 5.202, 19.299], [6.997, 8.1, 22.245], [9.856, 2.854, 24.257], [11.003, 1.108, 23.822], [7.042, 6.353, 24.204], [0.974, 9.582, 17.138], [1.746, 4.61, 22.232], [2.825, 1.235, 19.748], [7.395, 9.76, 20.448], [4.938, 5.173, 16.548], [1.798, 2.86, 24.189], [9.01, 4.547, 16.462], [3.678, 1.95, 18.119], [5.744, 4.608, 23.826], [7.041, 9.857, 24.194], [2.236, 8.189, 19.726], [8.876, 6.887, 17.416], [4.28, 1.109, 22.427], [9.828, 1.361, 13.964], [5.744, 8.108, 23.826], [8.453, 2.73, 20.573], [2.838, 6.384, 20.507], [6.986, 1.236, 20.037], [4.276, 4.613, 22.429], [1.797, 6.359, 24.19], [5.984, 4.291, 15.017], [1.75, 1.114, 22.231], [5.746, 1.107, 23.824], [8.299, 6.284, 20.525], [8.517, 4.263, 18.434], [9.528, 1.107, 22.437], [2.081, 4.514, 19.966], [4.599, 2.86, 24.24], [4.599, 6.362, 24.245], [5.144, 0.344, 14.542], [5.309, 8.412, 13.935], [4.14, 4.498, 12.148], [7.944, 1.302, 18.339], [9.741, 3.882, 13.003], [9.226, 7.325, 14.987], [7.785, 0.898, 10.226], [2.221, 10.455, 15.878], [1.771, 7.712, 17.737], [8.431, 0.545, 16.053], [5.863, 5.327, 19.015], [1.587, 0.353, 13.888], [6.274, 7.087, 17.357], [1.484, 4.949, 12.366], [4.282, 5.454, 14.137], [2.406, 10.071, 18.553], [5.29, 2.896, 13.647], [2.627, 6.083, 16.116], [4.493, 10.439, 16.963], [1.625, 10.298, 11.582]]}, "run_times": ["melt and quench of 2 cells with the learned potential PET-MAD, 64 runs (164 atoms): 2,298 to 8,428 s each on 4 vCPUs (AMD EPYC, Intel Xeon).", "r²SCAN relaxation, 128 runs (164 atoms): 363 to 3,059 s each on 16 vCPUs (AMD EPYC, Intel Xeon).", "HSE06 single point, 4 runs (164 atoms): 1,008 to 1,417 s each on 16 vCPUs (AMD EPYC, Intel Xeon)."]}